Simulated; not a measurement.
{"formula": "CrRh5As", "space_group": "P4/mmm", "property": "magnetic ground state among collinear orders", "method": {"name": "r²SCAN", "program": "dft", "known_error": "On metals of V to Ni other than oxides and halides in our tests, it told rightly whether a magnet has a net moment or is an antiferromagnet in 82 of 96, made strong magnets' net moments 14% too large on average, and gave moments to 13 of 22 that have no magnetic order. Its competing phases and elements may have used any of our builds. Put on one zero, their energies agreed within 0.13 meV per atom in nine of ten, but about one magnetic run in fifty ended in another state."}, "notes": ["The moments are spins alone, and a site's is that within a sphere whose radius is about 0.4 of its atom's shortest bond.", "r²SCAN puts the magnetic metals Cr, Fe and Co too low in energy beside many of their compounds, so one that has been made can seem unstable, most of all where that element is among its competing phases.", "Plain r²SCAN's moments in the antiferromagnetic metals that we tested were about right where the measured ones are large, but 1 to 2 μB too high where those are about 2 μB or less. Plain r²SCAN also gives moments, small or large, to many metals that have no magnetic order."], "caution": "Some of these results are doubtful; see the notes after them.", "values": {"magnetic_order": "antiferromagnetic", "kind_of_order_is_decided_in_this_method": true, "net_moment_μB_per_formula_unit": 0.0, "site_moments_μB": {"Cr": [2.39, -2.39]}, "list_of_orders": [{"order": "the ground state's order (spins opposed in all of the Cr–Cr pairs at 3.86 Å and all at 6.73 Å)", "energy_meV_per_magnetic_atom": -8.8}, {"order": "parallel spins", "energy_meV_per_magnetic_atom": 0}, {"order": "spins opposed in none of the Cr–Cr pairs at 3.86 Å and all at 6.73 Å", "energy_meV_per_magnetic_atom": 3.1}, {"order": "spins opposed in all of the Cr–Cr pairs at 3.86 Å and none at 6.73 Å", "energy_meV_per_magnetic_atom": 18.0}]}, "structure": {"cell": {"a": 3.869, "c": 6.726}, "sites": [["Cr", "1a", 0, 0, 0], ["Rh", "1c", 0.5, 0.5, 0], ["Rh", "4i", 0, 0.5, 0.2721], ["As", "1d", 0.5, 0.5, 0.5]], "relaxed_in": "r²SCAN", "starting_structure": "a calculated one from the Open Quantum Materials Database"}, "ground_state": {"method": "r²SCAN", "program": "dft", "energy_above_hull_meV_per_atom": 94}, "notes_on_the_results": {"notes": ["By their coarse meshes of k-points, the list's energies can be several meV off.", "Spins are opposed in all of the Cr–Cr pairs at 3.87 Å and in none at 5.47 Å. The spins form alternating (111) layers, 2.5 Å apart.", "This is the lowest state found from eight collinear starts. The list's distances and energies, per Cr, are from rougher runs with fewer k-points, on the structure relaxed from parallel spins. With the two compared states relaxed and with the full k-points, this state lies 11.5 meV per Cr below parallel spins. The list leaves out further states, from +55 up."]}}